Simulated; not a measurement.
{"formula": "CeFe3B2", "space_group": "Cmmm", "property": "electric field gradients and quadrupole couplings", "method": {"name": "r²SCAN", "program": "dft", "known_error": "In our tests on 74 crystals, none a known magnet or with a U, 83 quadrupole couplings lay typically 10% from the measured ones, but small ones can be far off, and in four salts with nearly degenerate d orbitals Fe's Mössbauer splittings were mostly 1.6 to 3 times too large."}, "notes": ["The gradients are for atoms at rest. Vzz is the tensor's principal value of largest size. A coupling is the size of eQVzz/h, for the isotope's tabulated quadrupole moment Q (Stone, IAEA, INDC(NDS)-0833, 2021). A site's number counts its element's sites in the structure's order.", "Spin–orbit coupling is left out, which can move the gradients at and beside Ce. In our tests it moved some heavy elements' by next to nothing, and Bi's in Bi₂Se₃ by over half.", "The gradients are those of the magnetic state, whose order, uneven filling of the orbitals or slight distortion can give a site a gradient or an asymmetry that the structure's symmetry forbids. Where it makes a site's atoms differ, the largest is given. An NQR line leaves out the hyperfine field of that order, which would split it.", "The remaining notes are on the crystal's structure and ground state.", "r²SCAN leaves the 4f electron of trivalent Ce at the Fermi level, which can make an insulator a metal. A partly filled 4f shell has several states in r²SCAN, and a calculation can end in one that is up to 0.1 eV per atom above the lowest. r²SCAN puts the magnetic metals Cr, Fe and Co too low in energy beside many of their compounds, so one that has been made can seem unstable, most of all where that element is among its competing phases.", "r²SCAN can give a metal moments that are too large, or that the real one lacks, and can choose the wrong order."], "caution": "Some of these results are doubtful; see the notes after them.", "values": {"sites": {"Ce": {"Vzz_1e21_V_per_m2": null}, "Fe1": {"Vzz_1e21_V_per_m2": 2.26, "asymmetry": 0.45}, "Fe2": {"Vzz_1e21_V_per_m2": -6.9, "asymmetry": 0.31}, "B": {"Vzz_1e21_V_per_m2": -0.19, "asymmetry": 0.05, "Vzz_axis": "along c", "isotope": "11B", "quadrupole_coupling_size_MHz": 0.19, "highest_NQR_line_MHz": 0.095}}}, "structure": {"cell": {"a": 4.984, "b": 9.406, "c": 2.954}, "sites": [["Ce", "2a", 0, 0, 0], ["Fe", "2c", 0.5, 0, 0.5], ["Fe", "4f", 0.25, 0.25, 0.5], ["B", "4i", 0, 0.3413, 0]], "relaxed_in": "r²SCAN", "starting_structure": "a calculated one, made by putting other elements into a structure from the Materials Project or the Crystallography Open Database and relaxing it with the learned potential PET-OMat"}, "ground_state": {"method": "r²SCAN", "program": "dft", "energy_above_hull_meV_per_atom": 100, "magnetic_order": "ferrimagnetic"}, "notes_on_the_results": {"notes": ["In 10²¹ V/m², Vzz comes out as +44.2 (asymmetry 0.12) at Ce. That isn't given as a value, since the f shell may be partly filled, and this calculation can't be relied on for which of its orbitals are filled.", "By Löwdin's projections, B's p orbital along the axis of Vzz holds 0.93 electrons, and the two across it 0.92 each on average. These counts move charge from anions to cations, so they compare only between sites with like neighbours, and to about 0.03 electron. In our tests an imbalance of under 0.2 electron followed the gradient poorly.", "At Fe1 and Fe2, a coarser mesh of k-points may change the gradient by up to a quarter, or by 0.04 × 10²¹ V/m² where it is small.", "The remaining notes are on the crystal's structure and ground state.", "The crystal's relaxation began in space group P6/mmm with 6 atoms in the primitive cell, and didn't keep that symmetry."]}, "run_times": {"this_property": ["r²SCAN single point with electric field gradients, 2 runs (6 atoms, spin-polarised): 70 s (2,720 k-points) and 2.1 min (5,760 k-points) on 16 vCPUs (Intel Xeon).", "r²SCAN single point (6 atoms, 1,248 k-points, spin-polarised): 1.7 min on 4 vCPUs (Intel Xeon).", "Together these used 59 vCPU-minutes."]}}